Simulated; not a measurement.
{"formula": "RbHfH2Cl8", "space_group": "P-1", "property": "relaxed structure and formation energy", "method": {"name": "r²SCAN+rVV10", "program": "dft", "known_error": "On layered crystals in our tests, it missed measured formation enthalpies by 0.08 eV per atom and volumes by 1.9% on average. Its competing phases and elements may have used any of our builds. Put on one zero, their energies agreed within 0.13 meV per atom in nine of ten, but about one magnetic run in fifty ended in another state."}, "notes": ["DFT took every step of the relaxation. No distortion of lower symmetry was looked for, except any that an order of spins or orbitals brings, so the crystal may be unstable against one.", "The values with spin–orbit coupling rest on a further run, with no atom moved and the spins started along c. All the others leave it out.", "The hull is built from a list of measured and predicted phases of these elements, in the same method. Most of those were relaxed by a learned potential and then loosely by DFT, which in a few left the potential's cell as it was.", "In our tests the cohesive energies of 22 transition metals missed by 0.4 eV per atom on average, and a compound carries its elements' errors in proportion.", "A label such as Cl1 counts that element's sites, in the structure's order.", "The formation energy is relative to bcc Rb, hcp Hf, H₂ molecules and Cl₂ molecules.", "Our list of phases has no other structure of this formula, so none was compared.", "Where the moments lie on non-metals, the gap in r²SCAN+rVV10 can be far narrower than a hybrid functional's.", "r²SCAN+rVV10 can choose the wrong magnetic order, or give one to a crystal that really has none."], "caution": "Some of these results are doubtful; see the notes after them.", "structure": {"cell": {"a": 6.201, "b": 7.184, "c": 8.762, "alpha": 67.75, "beta": 68.75, "gamma": 72.67}, "sites": [["Rb", "1a", 0, 0, 0], ["Hf", "1g", 0, 0.5, 0.5], ["H", "2i", 0.3175, 0.0702, 0.3306], ["Cl", "2i", 0.2441, 0.5472, 0.2077], ["Cl", "2i", 0.175, 0.1354, 0.5691], ["Cl", "2i", 0.2953, 0.5676, 0.5966], ["Cl", "2i", 0.3998, 0.0301, 0.1837]], "relaxed_in": "r²SCAN+rVV10", "before_relaxation": {"source": "a calculated one from the Alexandria database", "space_group": "P-1", "cell": {"a": 6.46, "b": 8.22, "c": 8.873, "alpha": 65.82, "beta": 70.45, "gamma": 72.54}, "sites": [["Rb", "1a", 0, 0, 0], ["Hf", "1g", 0, 0.5, 0.5], ["H", "2i", 0.285, 0.2897, 0.152], ["Cl", "2i", 0.1454, 0.5428, 0.194], ["Cl", "2i", 0.1949, 0.1875, 0.5709], ["Cl", "2i", 0.3134, 0.6272, 0.4892], ["Cl", "2i", 0.3687, 0.1334, 0.1258]]}}, "values": {"formation_energy_eV_per_atom": -1.473, "energy_above_hull_meV_per_atom": 92, "cohesive_energy_eV_per_atom": 3.36, "band_gap_eV": 0.98, "gap_is_direct": false, "least_direct_gap_eV": 1.13, "density_g_per_cm3": 2.76, "volume_Å3_per_atom": 27.57, "magnetic_order": "ferromagnetic", "kind_of_order_is_decided_in_this_method": false, "net_moment_μB_per_formula_unit": 1.0, "formation_energy_with_spin_orbit_eV_per_atom": -1.473, "band_gap_with_spin_orbit_eV": 0.97, "dimensions_of_bonding": 2, "is_polar": false, "nearest_neighbours_Å": {"H–Cl": 1.31, "Hf–Cl": 2.41, "Rb–Cl": 3.28}, "neighbours": {"Rb": "8 Cl at 3.28 to 3.50 Å", "Hf": "6 Cl (2 at 2.41, 2 at 2.45 and 2 at 2.50 Å) [HfCl₆ octahedron, angles 86 to 94°]", "H": "1 Cl at 1.31 Å, facing 1 Cl at 2.13 Å (Cl–H···Cl 179°)", "Cl1": "1 Hf at 2.41 Å and 1 Rb at 3.28 Å", "Cl2": "1 H at 2.13 Å (bonded to another atom), 1 Hf at 2.45 Å and 1 Rb at 3.36 Å", "Cl3": "1 Hf at 2.50 Å and 1 Cl at 2.63 Å (Hf–Cl–Cl 104°)", "Cl4": "1 H at 1.31 Å and 2 Rb at 3.45 and 3.50 Å (Rb–Cl–Rb 126°)"}, "lowest_mixture_of_other_formulas": [{"formula": "Rb2HfCl6", "space_group": "Fm-3m", "share_of_atoms": 0.375, "formation_energy_eV_per_atom": -2.362, "structure_is_by_analogy": true}, {"formula": "HCl", "space_group": "Cmc2_1", "share_of_atoms": 0.333, "formation_energy_eV_per_atom": -0.632, "structure_is_from": "the Materials Project"}, {"formula": "HfCl4", "space_group": "P2/c", "share_of_atoms": 0.208, "formation_energy_eV_per_atom": -2.168, "structure_is_from": "the Materials Project"}, {"formula": "Cl2", "space_group": "Cmce", "share_of_atoms": 0.083, "formation_energy_eV_per_atom": -0.207, "structure_is_from": "the Materials Project"}], "energy_above_that_mixture_meV_per_atom": 92}, "notes_on_the_results": {"notes": ["The lowest orders that were compared lie within 1 meV per magnetic atom of each other, so in this method the crystal would order only below about 10 K, if at all, unless other pairs of spins couple more strongly.", "The crystal's relaxation moved far from the starting structure.", "The strongest bonds, judged by their lengths, form layers, and the shortest contact between those is H–Cl at 2.13 Å. Between atoms other than H it is Cl–Cl at 3.44 Å.", "Started from a learned potential's guess instead, DFT relaxes the crystal into another form, which isn't clearly lower.", "The magnetic order is undecided, since the lowest states are too close to rank with confidence.", "The band gap runs from the top of the valence bands at Γ in the majority spin to the bottom of the conduction bands at the zone-boundary point k = (0.5, 0.5, 0.5) in the other. The least direct gap within one spin lies at a point near k = (0.45, 0.15, −0.26). Here k is in the reciprocal axes of the conventional cell."]}, "run_times": {"relaxation_and_ground_state": ["The learned potential PET-MAD, first guess at the structure, which DFT may not use (12 atoms): 13 s on 4 vCPUs (AMD EPYC).", "r²SCAN+rVV10 single point, 34 runs (spin-polarised): from 7 s (12 atoms, 24 k-points) to 29 s (12 atoms, 144 k-points) on 16 vCPUs (Intel Xeon), summing to 9.1 min.", "r²SCAN+rVV10 single point, 2 runs (12 atoms, light settings): 15 s (45 k-points) and 20 s (48 k-points) on 4 vCPUs (Intel Xeon).", "r²SCAN+rVV10 relaxation, 10 runs (spin-polarised): from 10 s (12 atoms, 36 k-points, 2 steps) to 88 s (12 atoms, 60 k-points, 17 steps) on 16 vCPUs (Intel Xeon), summing to 5.7 min.", "r²SCAN+rVV10 single point, 18 runs (spin-polarised, light settings): from 24 s to 1.8 min (both of those: 24 atoms, 24 k-points) on 16 vCPUs, summing to 16 min.", "r²SCAN+rVV10 single point with band energies, 3 runs (12 atoms, spin-polarised): from 16 s (48 k-points, bands at 19 k-points) to 34 s (144 k-points, bands at 81 k-points) on 16 vCPUs (Intel Xeon), summing to 80 s.", "r²SCAN+rVV10+SOC single point with band energies (12 atoms, 48 k-points, bands at 19 k-points): 32 s on 16 vCPUs (Intel Xeon).", "Together these used 8.8 vCPU-hours."]}}